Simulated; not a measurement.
{"material": "NiAl on InAlAs₂(001)", "family": "semiconductors under one contact", "design": {"semiconductor": "InAlAs2", "face": "(001)", "contact": "NiAl"}, "name": "NiAl on InAlAs₂(001)", "semiconductor": "InAlAs2", "semiconductor_face": "(001)", "contact": "NiAl", "contact_structure": "CsCl type", "contact_space_group": "Pm-3m", "spin": "none, so any magnetic order is left out", "terminating_element": null, "segregated_element": null, "method": "Periodic cells of alternating semiconductor and contact, each with two interfaces and its own orientation of the contact, which takes the strain. The learned potential PET-MAD chose each cell's endings and arrangement. Our DFT code then relaxed all but the semiconductor's middle in r²SCAN (PAW, 480 eV). A barrier joins r²SCAN's Fermi level to the bulk's HSE06 band edges through the electrostatic potential in that middle, with spin–orbit coupling in the valence edge. It and the interface energy are means of the cell's two interfaces. The interface energy is against the bulk semiconductor and the strained contact, whose strain energy is the learned potential's, at the chemical potentials given, which are in the middle of any range that is left free, and against the pure element for any added atoms. That with no reservoir has each cell at the potentials that favour it least, of those that the two crystals allow with the difference between the two mixed elements held as given. A relaxation has settled once its forces are under 0.12 eV/Å and the next step promises under 0.03 eV, or once they are under 0.35 eV/Å and two steps have gained under 0.03 eV.", "check_against_measurements": {"summary": "The calculated electron barriers were compared with 84 published values, for cleanly laid metals and a few silicides on 16 semiconductors, and their difference between two semiconductors under one contact was 0.42 eV off (root mean square), or 0.38 eV without two partly finished cases. Diamond, SiC, GaN and ZnO were then set aside, as their barriers had been 0.6 to 1.2 eV off in separate checks of changing the contact, and on the other eleven it was 0.30 eV off, against 0.58 eV for predicting none, with barriers that were 0.16 eV too low on average, and nearly 0.4 eV on ZnS, ZnTe and CdTe. The difference between two contacts on one III–V crystal was worse than predicting none, and so was that between two nitrides or other such compounds on Si or Ge. On Ge, counting a later comparison, six of the seven contacts that were calculated under 0.35 eV measure 0.49 to 0.60. The ordered alloys, InAs, GaSb, AlSb, AlP, BP, BAs, BeTe, CdSe, the polar faces of CdS, compound contacts on any of these but Si and Ge, hole barriers, interface energies and the effect of changing the face are unchecked.", "properties": {"electron barrier": {"bar": "missed, with an error in a change of 0.42 eV, against a bar of 0.40 and 1.50 for predicting no change, once two partly finished cases are counted", "least_change_taken_as_resolved": "0.45 eV"}}, "failed": {"a barrier's change between two contacts on one III–V crystal": "an error in a change of 0.22 eV, against a bar of 0.40 and 0.17 for predicting no change", "a barrier's change between two nitrides or other such compounds on Si or Ge": "an error in a change of 0.36 eV, against a bar of 0.40 and 0.26 for predicting no change"}}, "notes": ["arsenic's chemical potential is against its layers as r²SCAN relaxed them, which lie much further apart than in grey arsenic", "every interface is clean and at 0 K; the search lets the outer 3 to 4 Å of each crystal mix, which for a reactive metal can take up most or all of the contact, as that may be only 11 Å thick", "the search is short and can miss the lowest arrangement, and the barriers have no image lowering or band bending", "the k-mesh is shifted to leave out the zone's centre, so states at a band's very edge aren't sampled; a negative barrier means that the Fermi level lies in the band, and its size is rough", "VASP supplied the band edges' small steps from the k-mesh to the true extrema, and the spin–orbit shift", "the two mixed elements' chemical potentials differ as the energies of formation of InAs and AlAs do, or as nearly as the contact allows", "InAlAs₂ is an ordered crystal, which stands for the alloy with equal parts"], "caution": "Some of these results are doubtful; see the notes after them.", "electron_barrier_eV": 0.52, "hole_barrier_eV": 0.84, "hse06_band_gap_eV": 1.36, "interface_energy_J_per_m2": 1.21, "interface_energy_with_no_reservoir_J_per_m2": 1.47, "values_are": "means over the cells", "cells_without_a_result": 0, "barrier_standard_error_eV": 0.22, "barrier_standard_error_is": "from these cells' scatter", "chemical_potentials_against_the_elements_eV": {"In": -0.37, "Al": -0.85, "As": -0.37, "Ni": -0.5}, "cells": [{"contact_face": "(110)", "contact_strains_percent": [2.6, -3.2], "area_angstrom2": 69.1, "formula": "Al58As34In20Ni42", "electron_barrier_eV": 0.74, "hole_barrier_eV": 0.62, "interface_energy_J_per_m2": 1.14, "rough_electron_barriers_at_the_semiconductors_upper_and_lower_faces_from_the_field_in_its_middle_eV": [0.62, 0.85], "k_mesh": [4, 4, 1], "largest_force_eV_per_angstrom": 0.04, "relaxation_settled": true, "thickest_mixed_layer_angstrom": 0.0, "contact_atoms": 84, "contact_atoms_over_3.6_angstrom_from_the_semiconductors": 60, "structure_from_the_learned_potential": {"lattice_angstrom": [[8.311, 0.0, 0.0], [0.0, 8.311, 0.0], [-4.086, -3.62, 40.66]], "species": ["Al", "Al", "Al", "Al", "Al", "Al", "Ni", "Ni", "Ni", "Ni", "Ni", "Ni", "Ni", "Ni", "Ni", "Ni", "Al", "Al", "Al", "Al", "Al", "Al", "Ni", "Ni", "As", "As", "In", "In", "In", "In", "As", "As", "As", "As", "Al", "Al", "Al", "Al", "As", "As", "As", "As", "In", "In", "In", "In", "As", "As", "As", "As", "Al", "Al", "Al", "Al", "As", "As", "As", "As", "In", "In", "In", "In", "As", "As", "As", "As", "Al", "Al", "Al", "Al", "As", "As", "As", "As", "In", "In", "In", "In", "As", "As", "As", "As", "Al", "Al", "Al", "Al", "As", "As", "As", "As", "In", "In", "In", "In", "Al", "Al", "Al", "Al", "Al", "Al", "Ni", "Ni", "Ni", "Ni", "Ni", "Ni", "Ni", "Ni", "Ni", "Ni", "Ni", "Ni", "Al", "Al", "Al", "Al", "Al", "Al", "Ni", "Al", "Ni", "Al", "Ni", "Al", "Ni", "Al", "Ni", "Al", "Ni", "Al", "Ni", "Al", "Ni", "Al", "Ni", "Al", "Ni", "Al", "Ni", "Al", "Ni", "Al", "Ni", "Al", "Ni", "Al", "Ni", "Al", "Ni", "Al", "Ni", "Al", "Ni", "Al"], "cartesian_positions_angstrom": [[6.15, 5.524, -14.645], [6.15, 2.799, -14.645], [1.994, 5.524, -14.645], [1.994, 2.799, -14.645], [1.983, 8.317, -14.638], [6.138, 8.317, -14.638], [8.227, 4.161, -14.687], [4.071, 4.161, -14.687], [4.067, 6.944, -14.594], [8.222, 6.944, -14.594], [4.067, 1.378, -14.594], [8.222, 1.378, -14.594], [6.197, 6.84, -12.65], [2.042, 6.84, -12.65], [6.194, 1.481, -12.65], [2.039, 1.48, -12.65], [8.258, 5.516, -12.638], [4.103, 5.516, -12.638], [8.257, 2.806, -12.637], [4.101, 2.806, -12.637], [4.004, 8.316, -12.497], [8.16, 8.316, -12.497], [6.174, 4.162, -12.428], [2.019, 4.162, -12.427], [5.805, 8.318, -10.821], [1.649, 8.318, -10.821], [6.269, 2.636, -10.201], [2.113, 2.636, -10.201], [2.115, 5.693, -10.2], [6.27, 5.693, -10.2], [4.178, 2.195, -8.598], [8.333, 2.195, -8.598], [4.178, 6.128, -8.594], [8.333, 6.128, -8.594], [0.013, 0.006, -7.358], [-0.013, 4.16, -7.155], [4.169, 8.318, -7.358], [4.143, 4.16, -7.155], [6.245, 0.001, -5.967], [6.222, 4.156, -5.849], [2.09, 0.001, -5.967], [2.066, 4.156, -5.849], [6.233, 6.233, -4.298], [6.233, 2.078, -4.298], [2.078, 6.233, -4.298], [2.078, 2.078, -4.298], [0.0, 6.233, -2.695], [0.0, 2.078, -2.695], [4.156, 6.233, -2.695], [4.156, 2.078, -2.695], [0.0, 0.0, -1.348], [0.0, 4.156, -1.348], [4.156, 8.311, -1.348], [4.156, 4.156, -1.348], [6.233, 0.0, 0.0], [6.233, 4.156, 0.0], [2.078, 0.0, 0.0], [2.078, 4.156, 0.0], [6.233, 6.233, 1.603], [6.233, 2.078, 1.603], [2.078, 6.233, 1.603], [2.078, 2.078, 1.603], [0.0, 6.233, 3.206], [0.0, 2.078, 3.206], [4.156, 6.233, 3.206], [4.156, 2.078, 3.206], [0.0, 0.0, 4.554], [0.0, 4.156, 4.554], [4.156, 8.311, 4.554], [4.156, 4.156, 4.554], [6.233, -0.014, 5.904], [6.233, 4.159, 5.906], [2.078, -0.014, 5.904], [2.078, 4.159, 5.906], [6.23, 2.072, 7.487], [2.074, 2.071, 7.487], [2.073, 6.229, 7.52], [6.229, 6.229, 7.52], [8.309, 2.069, 9.097], [4.154, 2.069, 9.097], [-0.003, 6.225, 9.142], [4.152, 6.225, 9.142], [-0.0, 0.013, 10.456], [4.155, 0.013, 10.456], [-0.001, 4.125, 10.456], [4.155, 4.125, 10.456], [2.076, 4.1, 11.823], [6.232, 4.1, 11.823], [2.077, 0.022, 11.829], [6.232, 0.022, 11.829], [6.213, 6.219, 13.399], [2.058, 6.219, 13.399], [6.213, 2.053, 13.542], [2.058, 2.053, 13.542], [4.138, 7.464, 15.737], [8.293, 7.464, 15.737], [4.138, 4.701, 15.739], [8.293, 4.701, 15.739], [4.138, 1.927, 15.758], [8.294, 1.927, 15.758], [2.06, 0.565, 15.82], [6.216, 0.565, 15.82], [6.215, 3.298, 15.838], [2.06, 3.298, 15.838], [6.214, 6.084, 15.848], [2.058, 6.084, 15.848], [8.294, 0.55, 17.82], [4.138, 0.55, 17.82], [4.138, 6.087, 17.806], [8.294, 6.087, 17.806], [4.138, 3.303, 17.82], [8.294, 3.303, 17.82], [6.216, 7.476, 17.83], [2.06, 7.476, 17.83], [6.216, 4.696, 17.836], [2.06, 4.696, 17.836], [6.216, 1.926, 17.84], [2.06, 1.926, 17.84], [6.219, 6.085, 19.884], [8.296, 4.699, 19.866], [2.063, 6.085, 19.884], [4.141, 4.699, 19.866], [6.219, 0.541, 19.876], [8.296, 7.468, 19.869], [2.063, 0.541, 19.876], [4.141, 7.468, 19.869], [6.219, 3.314, 19.88], [8.296, 1.927, 19.877], [2.063, 3.314, 19.88], [4.14, 1.927, 19.877], [4.141, 6.081, 21.923], [6.218, 4.698, 21.924], [8.297, 6.081, 21.923], [2.062, 4.698, 21.924], [4.14, 0.541, 21.928], [6.218, 7.468, 21.924], [8.296, 0.541, 21.928], [2.062, 7.468, 21.924], [4.141, 3.316, 21.923], [6.218, 1.928, 21.924], [8.297, 3.316, 21.923], [2.062, 1.928, 21.924], [2.058, 6.078, 23.964], [4.135, 4.698, 23.984], [6.214, 6.078, 23.964], [8.291, 4.698, 23.984], [2.058, 0.542, 23.969], [4.137, 7.455, 23.974], [6.213, 0.542, 23.969], [8.293, 7.455, 23.974], [2.058, 3.317, 23.964], [4.137, 1.94, 23.974], [6.214, 3.317, 23.964], [8.292, 1.94, 23.974]]}, "structure_relaxed_in_r2scan": {"lattice_angstrom": [[8.311, 0.0, 0.0], [0.0, 8.311, 0.0], [-4.096, -3.621, 40.665]], "species": ["Al", "Al", "Al", "Al", "Al", "Al", "Ni", "Ni", "Ni", "Ni", "Ni", "Ni", "Ni", "Ni", "Ni", "Ni", "Al", "Al", "Al", "Al", "Al", "Al", "Ni", "Ni", "As", "As", "In", "In", "In", "In", "As", "As", "As", "As", "Al", "Al", "Al", "Al", "As", "As", "As", "As", "In", "In", "In", "In", "As", "As", "As", "As", "Al", "Al", "Al", "Al", "As", "As", "As", "As", "In", "In", "In", "In", "As", "As", "As", "As", "Al", "Al", "Al", "Al", "As", "As", "As", "As", "In", "In", "In", "In", "As", "As", "As", "As", "Al", "Al", "Al", "Al", "As", "As", "As", "As", "In", "In", "In", "In", "Al", "Al", "Al", "Al", "Al", "Al", "Ni", "Ni", "Ni", "Ni", "Ni", "Ni", "Ni", "Ni", "Ni", "Ni", "Ni", "Ni", "Al", "Al", "Al", "Al", "Al", "Al", "Ni", "Al", "Ni", "Al", "Ni", "Al", "Ni", "Al", "Ni", "Al", "Ni", "Al", "Ni", "Al", "Ni", "Al", "Ni", "Al", "Ni", "Al", "Ni", "Al", "Ni", "Al", "Ni", "Al", "Ni", "Al", "Ni", "Al", "Ni", "Al", "Ni", "Al", "Ni", "Al"], "cartesian_positions_angstrom": [[6.15, 5.524, -14.644], [6.15, 2.804, -14.641], [1.995, 5.524, -14.644], [1.995, 2.804, -14.641], [1.984, 8.321, -14.63], [6.14, 8.321, -14.63], [8.222, 4.163, -14.703], [4.066, 4.163, -14.703], [4.065, 6.947, -14.628], [8.22, 6.947, -14.628], [4.065, 1.384, -14.626], [8.221, 1.384, -14.626], [6.196, 6.838, -12.643], [2.04, 6.839, -12.643], [6.196, 1.49, -12.641], [2.04, 1.49, -12.641], [8.26, 5.521, -12.662], [4.105, 5.521, -12.662], [8.26, 2.809, -12.66], [4.105, 2.809, -12.66], [4.024, 8.318, -12.518], [8.179, 8.318, -12.518], [6.188, 4.164, -12.438], [2.033, 4.164, -12.438], [5.87, 8.321, -10.817], [1.714, 8.321, -10.817], [6.257, 2.663, -10.206], [2.102, 2.663, -10.206], [2.103, 5.669, -10.207], [6.259, 5.669, -10.207], [4.166, 2.193, -8.603], [8.322, 2.193, -8.603], [4.167, 6.13, -8.601], [8.323, 6.13, -8.601], [0.005, 0.006, -7.358], [-0.013, 4.16, -7.158], [4.161, 8.318, -7.358], [4.143, 4.16, -7.158], [6.238, 0.001, -5.958], [6.222, 4.156, -5.841], [2.083, 0.001, -5.958], [2.067, 4.156, -5.841], [6.233, 6.233, -4.298], [6.233, 2.078, -4.298], [2.078, 6.233, -4.298], [2.078, 2.078, -4.298], [0.0, 6.233, -2.695], [0.0, 2.078, -2.695], [4.156, 6.233, -2.695], [4.156, 2.078, -2.695], [0.0, 0.0, -1.348], [0.0, 4.156, -1.348], [4.156, 8.311, -1.348], [4.156, 4.156, -1.348], [6.233, 0.0, 0.0], [6.233, 4.156, 0.0], [2.078, 0.0, 0.0], [2.078, 4.156, 0.0], [6.233, 6.233, 1.603], [6.233, 2.078, 1.603], [2.078, 6.233, 1.603], [2.078, 2.078, 1.603], [0.0, 6.233, 3.206], [0.0, 2.078, 3.206], [4.156, 6.233, 3.206], [4.156, 2.078, 3.206], [0.0, 0.0, 4.554], [0.0, 4.156, 4.554], [4.156, 8.311, 4.554], [4.156, 4.156, 4.554], [6.233, -0.014, 5.911], [6.233, 4.159, 5.91], [2.078, -0.014, 5.911], [2.078, 4.159, 5.91], [6.232, 2.072, 7.494], [2.076, 2.072, 7.494], [2.076, 6.227, 7.525], [6.232, 6.227, 7.525], [8.31, 2.069, 9.091], [4.154, 2.069, 9.091], [-0.001, 6.219, 9.136], [4.154, 6.219, 9.136], [0.002, 0.009, 10.456], [4.158, 0.009, 10.456], [-0.002, 4.122, 10.47], [4.154, 4.122, 10.47], [2.075, 4.094, 11.841], [6.231, 4.094, 11.842], [2.08, 0.026, 11.823], [6.236, 0.026, 11.823], [6.221, 6.228, 13.42], [2.065, 6.228, 13.42], [6.219, 2.042, 13.558], [2.063, 2.042, 13.558], [4.142, 7.464, 15.742], [8.297, 7.464, 15.742], [4.142, 4.704, 15.755], [8.297, 4.704, 15.755], [4.142, 1.933, 15.746], [8.298, 1.933, 15.746], [2.06, 0.555, 15.831], [6.215, 0.555, 15.831], [6.221, 3.314, 15.848], [2.065, 3.314, 15.848], [6.22, 6.085, 15.864], [2.064, 6.085, 15.864], [8.299, 0.558, 17.796], [4.143, 0.558, 17.796], [4.144, 6.093, 17.814], [8.299, 6.093, 17.814], [4.145, 3.294, 17.824], [8.3, 3.294, 17.824], [6.221, 7.478, 17.842], [2.066, 7.478, 17.842], [6.222, 4.7, 17.842], [2.066, 4.7, 17.842], [6.221, 1.924, 17.837], [2.066, 1.924, 17.837], [6.221, 6.088, 19.891], [8.3, 4.701, 19.868], [2.066, 6.088, 19.89], [4.144, 4.701, 19.868], [6.224, 0.549, 19.899], [8.3, 7.472, 19.866], [2.068, 0.549, 19.898], [4.145, 7.472, 19.866], [6.22, 3.306, 19.877], [8.3, 1.925, 19.878], [2.064, 3.306, 19.877], [4.144, 1.925, 19.878], [4.146, 6.082, 21.916], [6.223, 4.698, 21.928], [8.301, 6.082, 21.916], [2.068, 4.698, 21.928], [4.149, 0.542, 21.938], [6.223, 7.464, 21.926], [8.304, 0.542, 21.938], [2.068, 7.464, 21.926], [4.145, 3.319, 21.915], [6.223, 1.936, 21.928], [8.301, 3.319, 21.915], [2.068, 1.936, 21.928], [2.061, 6.077, 23.986], [4.138, 4.698, 23.971], [6.217, 6.077, 23.986], [8.294, 4.698, 23.971], [2.057, 0.542, 23.955], [4.137, 7.453, 23.969], [6.212, 0.542, 23.955], [8.293, 7.453, 23.969], [2.062, 3.322, 23.985], [4.137, 1.946, 23.968], [6.218, 3.322, 23.985], [8.293, 1.946, 23.968]]}}, {"contact_face": "(100)", "contact_strains_percent": [2.6, 2.6], "area_angstrom2": 69.1, "formula": "Al48As36In17Ni39", "electron_barrier_eV": 0.3, "hole_barrier_eV": 1.06, "interface_energy_J_per_m2": 1.29, "rough_electron_barriers_at_the_semiconductors_upper_and_lower_faces_from_the_field_in_its_middle_eV": [0.55, 0.05], "k_mesh": [4, 4, 1], "largest_force_eV_per_angstrom": 0.065, "relaxation_settled": true, "thickest_mixed_layer_angstrom": 0.0, "contact_atoms": 71, "contact_atoms_over_3.6_angstrom_from_the_semiconductors": 46, "structure_from_the_learned_potential": {"lattice_angstrom": [[8.311, 0.0, 0.0], [0.0, 8.311, 0.0], [-0.001, -0.015, 37.27]], "species": ["Ni", "Ni", "Ni", "Ni", "Ni", "Ni", "Ni", "Ni", "Al", "Al", "Al", "Al", "Al", "Al", "Al", "Al", "Ni", "Ni", "Ni", "Ni", "Ni", "Ni", "Ni", "Ni", "As", "As", "As", "As", "In", "In", "In", "In", "As", "As", "As", "As", "In", "Al", "Al", "Al", "Al", "As", "As", "As", "As", "In", "In", "In", "In", "As", "As", "As", "As", "Al", "Al", "Al", "Al", "As", "As", "As", "As", "In", "In", "In", "In", "As", "As", "As", "As", "Al", "Al", "Al", "Al", "As", "As", "As", "As", "In", "In", "In", "In", "As", "As", "As", "As", "Al", "Al", "Al", "Al", "As", "As", "As", "As", "Ni", "Ni", "Ni", "Ni", "Ni", "Ni", "Ni", "Al", "Al", "Al", "Al", "Al", "Al", "Al", "Al", "Ni", "Ni", "Ni", "Ni", "Ni", "Ni", "Ni", "Ni", "Al", "Al", "Al", "Al", "Al", "Al", "Al", "Al", "Ni", "Ni", "Ni", "Ni", "Ni", "Ni", "Ni", "Ni", "Al", "Al", "Al", "Al", "Al", "Al", "Al", "Al"], "cartesian_positions_angstrom": [[6.23, 2.07, -15.928], [2.077, 2.071, -15.928], [4.147, 8.286, -15.903], [0.008, 4.165, -15.901], [4.148, 4.165, -15.903], [0.009, 8.286, -15.904], [6.232, 6.222, -15.897], [2.08, 6.224, -15.89], [6.234, 8.281, -14.539], [2.079, 8.277, -14.509], [2.08, 4.176, -14.51], [6.234, 4.166, -14.534], [4.14, 2.07, -14.55], [0.011, 2.07, -14.55], [4.135, 6.223, -14.419], [0.023, 6.224, -14.419], [6.236, 6.224, -13.175], [2.074, 2.076, -13.214], [2.081, 6.23, -13.03], [4.136, 0.053, -13.124], [0.026, 0.052, -13.126], [0.03, 4.08, -13.114], [4.134, 4.08, -13.112], [6.23, 2.068, -13.284], [6.239, 4.247, -11.852], [6.238, 8.207, -11.857], [2.08, 8.384, -11.757], [2.082, 4.084, -11.75], [4.372, 2.064, -11.427], [-0.211, 2.065, -11.428], [2.083, 6.243, -10.194], [6.238, 6.232, -10.093], [4.586, 2.083, -8.683], [7.893, 2.08, -8.685], [4.134, 6.24, -8.586], [0.032, 6.237, -8.586], [2.082, 2.147, -9.372], [-0.026, 0.02, -7.267], [-0.031, 4.145, -7.265], [4.194, 8.334, -7.264], [4.196, 4.147, -7.264], [6.239, -0.003, -5.897], [6.238, 4.159, -5.895], [2.083, 0.03, -5.956], [2.082, 4.127, -5.957], [6.233, 6.233, -4.298], [6.233, 2.078, -4.298], [2.078, 6.233, -4.298], [2.078, 2.078, -4.298], [0.0, 6.233, -2.695], [0.0, 2.078, -2.695], [4.156, 6.233, -2.695], [4.156, 2.078, -2.695], [0.0, 0.0, -1.348], [0.0, 4.156, -1.348], [4.156, 8.311, -1.348], [4.156, 4.156, -1.348], [6.233, 0.0, 0.0], [6.233, 4.156, 0.0], [2.078, 0.0, 0.0], [2.078, 4.156, 0.0], [6.233, 6.233, 1.603], [6.233, 2.078, 1.603], [2.078, 6.233, 1.603], [2.078, 2.078, 1.603], [0.0, 6.233, 3.206], [0.0, 2.078, 3.206], [4.156, 6.233, 3.206], [4.156, 2.078, 3.206], [0.0, 0.0, 4.554], [0.0, 4.156, 4.554], [4.156, 8.311, 4.554], [4.156, 4.156, 4.554], [6.233, -0.006, 5.91], [6.232, 4.15, 5.909], [2.078, -0.006, 5.91], [2.079, 4.149, 5.909], [6.219, 2.072, 7.506], [6.218, 6.227, 7.505], [2.087, 2.072, 7.506], [2.085, 6.226, 7.506], [8.308, 6.223, 9.102], [8.31, 2.066, 9.101], [4.153, 6.239, 9.124], [4.154, 2.047, 9.124], [4.154, 4.143, 10.416], [8.31, 4.144, 10.426], [8.308, 8.3, 10.432], [4.154, 8.298, 10.509], [2.08, 4.129, 11.809], [6.223, 4.126, 11.809], [2.022, 8.285, 11.846], [6.282, 8.285, 11.848], [8.306, 4.134, 13.036], [4.151, 4.136, 13.056], [4.15, 8.292, 13.084], [2.108, 2.081, 13.107], [2.108, 6.183, 13.106], [6.197, 2.079, 13.109], [6.197, 6.182, 13.106], [8.306, 6.237, 14.349], [8.306, 2.028, 14.351], [4.151, 6.214, 14.403], [4.151, 2.053, 14.405], [6.265, 8.288, 14.424], [2.035, 8.289, 14.423], [6.234, 4.132, 14.464], [2.066, 4.133, 14.463], [4.152, 8.288, 15.818], [8.307, 4.133, 15.824], [6.251, 2.038, 15.829], [6.251, 6.227, 15.826], [2.053, 6.228, 15.823], [2.053, 2.038, 15.828], [4.152, 4.134, 15.834], [8.307, 8.288, 15.842], [4.152, 2.053, 17.201], [2.075, 8.288, 17.213], [4.153, 6.213, 17.201], [2.071, 4.134, 17.209], [8.308, 2.056, 17.208], [6.229, 8.288, 17.215], [8.308, 6.21, 17.208], [6.233, 4.133, 17.211], [2.076, 2.056, 18.591], [8.31, 8.282, 18.61], [2.077, 6.21, 18.586], [8.31, 4.137, 18.598], [6.23, 2.055, 18.597], [4.151, 8.283, 18.592], [6.231, 6.209, 18.595], [4.151, 4.137, 18.59], [4.151, 2.055, 19.97], [2.077, 8.283, 19.978], [4.153, 6.21, 19.99], [2.076, 4.138, 19.977], [8.309, 2.056, 19.974], [6.23, 8.283, 19.976], [8.311, 6.209, 19.995], [6.23, 4.137, 19.975]]}, "structure_relaxed_in_r2scan": {"lattice_angstrom": [[8.311, 0.0, 0.0], [0.0, 8.311, 0.0], [-0.002, -0.012, 37.252]], "species": ["Ni", "Ni", "Ni", "Ni", "Ni", "Ni", "Ni", "Ni", "Al", "Al", "Al", "Al", "Al", "Al", "Al", "Al", "Ni", "Ni", "Ni", "Ni", "Ni", "Ni", "Ni", "Ni", "As", "As", "As", "As", "In", "In", "In", "In", "As", "As", "As", "As", "In", "Al", "Al", "Al", "Al", "As", "As", "As", "As", "In", "In", "In", "In", "As", "As", "As", "As", "Al", "Al", "Al", "Al", "As", "As", "As", "As", "In", "In", "In", "In", "As", "As", "As", "As", "Al", "Al", "Al", "Al", "As", "As", "As", "As", "In", "In", "In", "In", "As", "As", "As", "As", "Al", "Al", "Al", "Al", "As", "As", "As", "As", "Ni", "Ni", "Ni", "Ni", "Ni", "Ni", "Ni", "Al", "Al", "Al", "Al", "Al", "Al", "Al", "Al", "Ni", "Ni", "Ni", "Ni", "Ni", "Ni", "Ni", "Ni", "Al", "Al", "Al", "Al", "Al", "Al", "Al", "Al", "Ni", "Ni", "Ni", "Ni", "Ni", "Ni", "Ni", "Ni", "Al", "Al", "Al", "Al", "Al", "Al", "Al", "Al"], "cartesian_positions_angstrom": [[6.232, 2.068, -15.932], [2.077, 2.069, -15.932], [4.148, 8.288, -15.896], [0.009, 4.159, -15.897], [4.149, 4.16, -15.892], [0.009, 8.288, -15.908], [6.234, 6.224, -15.924], [2.079, 6.225, -15.888], [6.233, 8.28, -14.537], [2.081, 8.282, -14.514], [2.081, 4.17, -14.514], [6.234, 4.168, -14.535], [4.141, 2.068, -14.551], [0.012, 2.068, -14.553], [4.139, 6.224, -14.427], [0.02, 6.222, -14.429], [6.237, 6.224, -13.188], [2.071, 2.074, -13.208], [2.078, 6.23, -13.039], [4.13, 0.046, -13.111], [0.03, 0.044, -13.119], [0.031, 4.086, -13.109], [4.13, 4.086, -13.104], [6.233, 2.07, -13.275], [6.238, 4.251, -11.861], [6.238, 8.196, -11.863], [2.081, 8.376, -11.772], [2.081, 4.087, -11.772], [4.393, 2.061, -11.465], [-0.234, 2.061, -11.468], [2.077, 6.238, -10.208], [6.236, 6.225, -10.104], [4.525, 2.079, -8.671], [7.941, 2.079, -8.67], [4.132, 6.234, -8.579], [0.026, 6.234, -8.576], [2.077, 2.134, -9.541], [-0.019, 0.016, -7.27], [-0.023, 4.142, -7.267], [4.178, 8.327, -7.271], [4.181, 4.144, -7.268], [6.235, -0.002, -5.891], [6.234, 4.158, -5.888], [2.08, 0.018, -5.928], [2.08, 4.138, -5.928], [6.233, 6.233, -4.298], [6.233, 2.078, -4.298], [2.078, 6.233, -4.298], [2.078, 2.078, -4.298], [0.0, 6.233, -2.695], [0.0, 2.078, -2.695], [4.156, 6.233, -2.695], [4.156, 2.078, -2.695], [0.0, 0.0, -1.348], [0.0, 4.156, -1.348], [4.156, 8.311, -1.348], [4.156, 4.156, -1.348], [6.233, 0.0, 0.0], [6.233, 4.156, 0.0], [2.078, 0.0, 0.0], [2.078, 4.156, 0.0], [6.233, 6.233, 1.603], [6.233, 2.078, 1.603], [2.078, 6.233, 1.603], [2.078, 2.078, 1.603], [0.0, 6.233, 3.206], [0.0, 2.078, 3.206], [4.156, 6.233, 3.206], [4.156, 2.078, 3.206], [0.0, 0.0, 4.554], [0.0, 4.156, 4.554], [4.156, 8.311, 4.554], [4.156, 4.156, 4.554], [6.233, -0.005, 5.904], [6.232, 4.151, 5.903], [2.077, -0.005, 5.905], [2.079, 4.15, 5.904], [6.224, 2.072, 7.519], [6.224, 6.227, 7.52], [2.085, 2.072, 7.521], [2.085, 6.226, 7.52], [8.31, 6.223, 9.111], [8.309, 2.067, 9.111], [4.155, 6.242, 9.128], [4.156, 2.05, 9.128], [4.153, 4.145, 10.439], [8.311, 4.145, 10.455], [8.311, 8.3, 10.464], [4.154, 8.301, 10.534], [2.083, 4.131, 11.819], [6.224, 4.13, 11.822], [2.027, 8.292, 11.86], [6.282, 8.29, 11.864], [8.308, 4.136, 13.035], [4.154, 4.138, 13.051], [4.156, 8.293, 13.085], [2.104, 2.081, 13.102], [2.104, 6.186, 13.097], [6.202, 2.08, 13.102], [6.204, 6.187, 13.1], [8.309, 6.235, 14.337], [8.309, 2.032, 14.337], [4.153, 6.216, 14.391], [4.153, 2.056, 14.391], [6.264, 8.288, 14.422], [2.041, 8.288, 14.418], [6.239, 4.135, 14.459], [2.068, 4.136, 14.456], [4.152, 8.29, 15.813], [8.309, 4.134, 15.825], [6.252, 2.039, 15.829], [6.251, 6.227, 15.839], [2.054, 6.229, 15.823], [2.055, 2.04, 15.828], [4.153, 4.136, 15.825], [8.309, 8.288, 15.846], [4.153, 2.055, 17.19], [2.081, 8.289, 17.203], [4.151, 6.215, 17.196], [2.076, 4.135, 17.198], [8.31, 2.059, 17.197], [6.225, 8.291, 17.206], [8.311, 6.207, 17.203], [6.231, 4.132, 17.201], [2.076, 2.057, 18.574], [8.312, 8.286, 18.591], [2.077, 6.211, 18.572], [8.312, 4.135, 18.587], [6.23, 2.057, 18.578], [4.151, 8.288, 18.585], [6.232, 6.21, 18.583], [4.151, 4.136, 18.577], [4.152, 2.059, 19.956], [2.079, 8.283, 19.966], [4.149, 6.209, 19.978], [2.08, 4.141, 19.964], [8.31, 2.058, 19.958], [6.228, 8.288, 19.963], [8.314, 6.208, 19.98], [6.228, 4.134, 19.961]]}}], "notes_on_the_results": {"notes": ["at electron barriers under 0.08 eV the Fermi level is inside r²SCAN's own conduction band, whose electrons may hold the barrier up", "the search could add or remove atoms at the chemical potentials given, as if from a reservoir, and the interface energy includes what that gained; had the two crystals been their only source, with pure elements left over or the alloy's proportions shifted, the same cells would give 1.47 J/m², or less if those elements reacted in turn", "along (001) this ordered alloy is a stack of pure planes, and the search tried only three of each face's four endings, so which parent compound's layer meets the contact, and a surplus of up to a plane, may come from that limit or from only a slight preference"]}, "run_times": ["structure search with the learned potential PET-MAD, 6 runs (140 to 170 atoms): 372 to 977 s each on 16 vCPUs (AMD EPYC, Intel Xeon).", "r²SCAN relaxation in our DFT code, 2 runs (140 to 154 atoms): 150 to 169 s each on 16 vCPUs (AMD EPYC, Intel Xeon).", "r²SCAN single point in our DFT code (154 atoms): 844 s on 16 vCPUs (AMD EPYC).", "r²SCAN single point in our DFT code (140 atoms): 210 s on 16 vCPUs (AMD EPYC)."]}